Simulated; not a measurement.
{"formula": "Fe2C2N3H3F5", "space_group": "C2/c", "property": "magnetocrystalline anisotropy and orbital moments", "method": {"name": "r²SCAN with spin–orbit coupling, by second variation with a local stand-in for r²SCAN's exchange–correlation kernel in the spins' response", "program": "dft", "known_error": "On 20 ferromagnetic metals in our tests, given their measured structures and orders, it had the measured easy direction for 15 and the anisotropy constant within a factor of two for 10, but another order can reverse its sign."}, "notes": ["These values belong to the calculated collinear order, which may well not be the real one, and another order would have others.", "The finest k-mesh has 1,000 points, with 177 empty bands and a smearing of 0.1 eV.", "The remaining notes are on the crystal's structure and ground state.", "Without a U, r²SCAN can turn an insulating oxide or halide with moments into a metal.", "r²SCAN can give a metal moments that are too large, or that the real one lacks, and can choose the wrong order."], "structure": {"cell": {"a": 11.699, "b": 9.462, "c": 7.479, "beta": 129.09}, "sites": [["Fe", "4a", 0, 0, 0], ["Fe", "4c", 0.25, 0.25, 0], ["C", "8f", 0.1177, 0.4552, 0.3818], ["N", "4e", 0, 0.3695, 0.25], ["N", "8f", 0.0755, 0.4122, 0.8345], ["H", "4e", 0, 0.2613, 0.25], ["H", "8f", 0.2294, 0.4193, 0.5071], ["F", "4e", 0, 0.076, 0.25], ["F", "8f", 0.1503, 0.139, 0.7091], ["F", "8f", 0.1522, 0.1386, 0.0878]], "relaxed_in": "r²SCAN", "starting_structure": "a measured one from the Crystallography Open Database"}, "values": {"anisotropy_constant_MJ_per_m3": null}, "ground_state": {"method": "r²SCAN", "program": "dft", "energy_above_hull_meV_per_atom": 98, "magnetic_order": "antiferromagnetic"}, "notes_on_the_results": {"notes": ["None of the figures below is given as a value, since r²SCAN opens a gap that the crystal lacks in its ground state.", "Spin–orbit coupling is added to the collinear state by second variation. In r²SCAN the spin moments within atomic spheres are Fe2 ±3.66, Fe1 ±3.79, F2 ±0.13 μB. Without spin–orbit coupling, and on a rough k-mesh, the gap is about 0.2 eV, though the ground state's bands touch or overlap between its points.", "The easiest direction comes out as [−0.94 0 1]. Spins along [0.59 0 1] cost 0.42 meV per magnetic atom more, and along b, the hardest, 0.46. The barrier between the first two is K = 0.85 MJ/m³, to within about 0.04 from the k-points and their smearing.", "Orbital moments within atomic spheres, in second variation, with the spins along [−0.94 0 1] and then along [0.59 0 1], and positive where parallel to the atom's spin: Fe2 0.046 and 0.031; Fe1 0.049 and 0.025 μB.", "In the calculated order, spins are opposed in all of the Fe1–Fe1 pairs at 3.74 Å and in all of the Fe1–Fe2 pairs at 3.76 Å. An element's sites are numbered as they come in the structure. The real crystal's pattern can be another.", "The remaining notes are on the crystal's structure and ground state.", "The crystal's relaxation began in space group Imma with 30 atoms in the primitive cell, and didn't keep that symmetry.", "The ground state's Fermi level lies about 0.3 eV above a gap of about 1.5 eV, with 2 electrons between them for every 30 atoms."]}, "run_times": {"this_property": ["r²SCAN single point with force-theorem magnetic anisotropy, 2 runs (30 atoms, 5×5×5 k-mesh, spin-polarised): 2.7 min and 8.5 min (10×10×10 k-mesh for the non-self-consistent bands) on 16 vCPUs (AMD EPYC).", "pymatgen, Ewald sums of magnetic dipoles: 1 s on 4 vCPUs (Intel Xeon).", "Together these used 3.0 vCPU-hours."]}}